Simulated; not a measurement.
{"formula": "K2TeI6", "space_group": "P2_1/c", "property": "electronic permittivity and Born charges", "method": {"name": "HSE06 perturbation theory, with the ions held, on the structure from r²SCAN+rVV10", "program": "dft", "known_error": "In our tests of HSE06 on 19 crystals without moments, the electronic permittivity was typically 2% from the measured one, and at worst 35% too low."}, "notes": ["The indices and the reflectance, at normal incidence, hold well below the gap and above the vibrations, and the polarisability is by Clausius and Mossotti's relation. A single permittivity is a mean over directions, and the single index and the reflectance follow from the mean electronic permittivity. The principal indices are listed lowest first, and the birefringence is their spread.", "Tensors have x along a and y in the plane of a and b, and a Born tensor is that of the atom at its site's listed position, with a row for each direction of the field. An element's sites are numbered in the structure's order.", "The structure's stability wasn't tested in HSE06.", "The values leave out spin–orbit coupling.", "The remaining notes are on the crystal's structure and ground state.", "The gap of a halide in r²SCAN+rVV10 is typically 25 to 35% too narrow, by our tests.", "With spin–orbit coupling a gap in r²SCAN+rVV10 is usually too narrow, so it needn't be nearer the real one than the gap without."], "caution": "Some of these results are doubtful; see the notes after them.", "structure": {"cell": {"a": 7.889, "b": 8.269, "c": 13.759, "beta": 124.45}, "sites": [["K", "4e", 0.2818, 0.0854, 0.7532], ["Te", "2a", 0, 0, 0], ["I", "4e", 0.1636, 0.0047, 0.2533], ["I", "4e", 0.2307, 0.6976, 0.0382], ["I", "4e", 0.3529, 0.1968, 0.0466]], "relaxed_in": "r²SCAN+rVV10", "starting_structure": "a calculated one from the Materials Project"}, "values": {"electronic_permittivity": 5.07, "refractive_index": 2.25, "principal_refractive_indices": [2.238, 2.258, 2.26], "birefringence": 0.022, "reflectance_below_the_gap": 0.148, "electronic_polarisability_Å3_per_formula_unit": 50.9, "electronic_permittivity_tensor": [[5.02, 0, -0.03], [0, 5.1, 0], [-0.03, 0, 5.1]], "born_charges_e": [{"site": "K", "mean": 1.26, "tensor": [[1.26, -0.08, 0.14], [-0.14, 1.23, -0.12], [-0.05, -0.23, 1.3]]}, {"site": "Te", "mean": 4.87, "tensor": [[4.81, -0.29, 0.35], [0.31, 4.95, -0.3], [-0.27, 0.2, 4.86]]}, {"site": "I1", "mean": -1.21, "tensor": [[-0.71, 0.09, 0.25], [-0.04, -0.41, 0.05], [0.45, -0.15, -2.49]]}, {"site": "I2", "mean": -1.29, "tensor": [[-1.17, 1.09, -0.24], [0.79, -2.06, 0.36], [-0.02, 0.09, -0.65]]}, {"site": "I3", "mean": -1.2, "tensor": [[-1.78, -0.76, -0.33], [-0.95, -1.24, -0.2], [-0.25, -0.07, -0.58]]}]}, "ground_state": {"method": "r²SCAN+rVV10", "program": "dft", "energy_above_hull_meV_per_atom": 0, "magnetic_order": "none"}, "notes_on_the_results": {"notes": ["Those differ slightly, which adds to the error of any difference between the runs, and can by itself fail a check.", "The field's first k-mesh was too coarse, so HSE06's response is from a finer one.", "The remaining notes are on the crystal's structure and ground state.", "Only estimates put some other structures of this formula higher, so one may still be lower. They rest partly on a stored DFT result in the DFT code's r²SCAN, shifted by a fit to the scale of the DFT code's r²SCAN+rVV10, and partly on a structure that a learned potential relaxed, and DFT didn't.", "The ground state's band edges weren't searched for again with spin–orbit coupling, so its gap with that may be too wide."]}, "run_times": {"this_property": ["HSE06 single point (18 atoms, 8 k-points): 58 s on 16 vCPUs (Intel Xeon).", "HSE06 DFPT permittivity and Born charges with their ground state (18 atoms, 8 k-points): 25 min on 32 vCPUs (Intel Xeon).", "r²SCAN DFPT permittivity and Born charges with their ground state (18 atoms, 8 k-points): 4.9 min on 16 vCPUs (Intel Xeon).", "r²SCAN DFPT permittivity and Born charges with their ground state (18 atoms, 24 k-points, further k-points of its own for the field's response): 3.3 min on 16 vCPUs (Intel Xeon).", "HSE06 DFPT permittivity and Born charges with their ground state (18 atoms, 24 k-points, further k-points of its own for the field's response): 8.2 min on 32 vCPUs (Intel Xeon).", "Together these used 20 vCPU-hours."]}}